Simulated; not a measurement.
{"formula": "SrPd2SnP", "space_group": "P4/nmm", "property": "Mössbauer parameters", "of": {"nucleus": "119Sn"}, "method": {"name": "r²SCAN", "program": "dft", "known_error": "In our tests its isomer shifts missed 27 measured ones by 0.12 mm/s on average, and its splittings were typically a quarter off, and too large for tin(II)."}, "notes": ["The parameters are for atoms at rest. Velocities are for the γ ray of 23.87 keV. The splitting has the sign of eQVzz, for the excited level's tabulated quadrupole moment Q of −132 mb (Stone, IAEA, INDC(NDS)-0833, 2021).", "The isomer shift is against CaSnO₃ or SnO₂, from the density at the nucleus by a straight line that is fitted to the measured shifts of 27 sites. How well it ranks similar crystals hasn't been tested.", "Spin–orbit coupling is left out, which can move the gradients at and beside Sn. In our tests it moved some heavy elements' by next to nothing, and Bi's in Bi₂Se₃ by over half."], "values": {"sites": {"Sn": {"isomer_shift_mm_per_s": 1.86, "quadrupole_splitting_mm_per_s": 1.14, "Vzz_1e21_V_per_m2": -13.8, "asymmetry": 0, "Vzz_axis": "along c"}}}, "structure": {"origin_choice": 2, "cell": {"a": 4.372, "c": 10.584}, "sites": [["Sr", "2c", 0.25, 0.25, 0.2277], ["Pd", "2a", 0.75, 0.25, 0], ["Pd", "2c", 0.25, 0.25, 0.6579], ["Sn", "2b", 0.75, 0.25, 0.5], ["P", "2c", 0.25, 0.25, 0.8833]], "relaxed_in": "r²SCAN", "starting_structure": "a calculated one from the Open Quantum Materials Database"}, "ground_state": {"method": "r²SCAN", "program": "dft", "energy_above_hull_meV_per_atom": 57, "magnetic_order": "none"}, "notes_on_the_results": {"notes": ["By Löwdin's projections, Sn's valence shell holds 1.34 s and 2.73 p electrons, of which the p orbital along the axis of Vzz holds 1.06 electrons, and the two across it 0.83 each on average. These counts move charge from anions to cations, so they compare only between sites with like neighbours, and to about 0.03 electron. In our tests such counts followed large changes of a gradient, but not always those of about 10%. In a few test crystals an s electron was worth about +3.6 mm/s of shift, and a p electron −0.4."]}, "run_times": {"this_property": ["r²SCAN single point with electric field gradients, 2 runs (10 atoms): 9 s (968 k-points) and 15 s (1,960 k-points) on 16 vCPUs (AMD EPYC).", "r²SCAN single point (10 atoms, 432 k-points): 22 s on 4 vCPUs (AMD EPYC).", "Together these used 7.9 vCPU-minutes."]}}